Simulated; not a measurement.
{"formula": "SrZrNi2As2", "space_group": "P6_3/mmc", "property": "band gap", "method": {"name": "HSE06, without phonons or spin–orbit coupling", "program": "dft", "known_error": "In our tests HSE06 closed several narrow gaps, of up to 0.3 eV, and an optical one of 0.75 eV. A zero can also be false where the real crystal has a lower symmetry."}, "structure": {"cell": {"a": 4.01, "c": 15.978}, "sites": [["Sr", "2b", 0, 0, 0.25], ["Zr", "2a", 0, 0, 0], ["Ni", "4f", "1/3", "2/3", 0.0988], ["As", "4f", "1/3", "2/3", 0.6114]], "relaxed_in": "r²SCAN", "starting_structure": "a calculated one, made by putting other elements into a structure from the Materials Project or the Crystallography Open Database and relaxing it with the learned potential PET-OMat"}, "values": {"band_gap_eV": 0.0}, "ground_state": {"method": "r²SCAN", "program": "dft", "energy_above_hull_meV_per_atom": 0, "band_gap_eV": 0.0, "magnetic_order": "none"}, "run_times": {"this_property": ["HSE06 single point with band energies (12 atoms, 98 k-points, bands at 4 k-points): 84 s on 16 vCPUs (AMD EPYC)."]}}